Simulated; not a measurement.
{"formula": "Mg2Cd2O3(OH)2", "space_group": "P-3m1", "property": "effective masses", "method": {"name": "r²SCAN+rVV10 without spin–orbit coupling or phonons, as the bare bands' conductivity masses, averaged over each edge's carriers at 300 K", "program": "The DFT code and BoltzTraP2 26.3.1", "known_error": "In our tests against HSE06 with spin–orbit coupling, r²SCAN's mean masses were 8% off for the electrons of 12 semiconductors and 13% off for the holes of nine, which were mostly too light."}, "notes": ["A carrier's mass is the harmonic mean over directions.", "The distance to the next band is the least at one k-point, among the states within 0.1 eV of the edge.", "Values are capped at 50 mₑ. A heavier mass is only rough, and the interpolation's noise can make it far too light.", "The remaining notes are on the crystal's structure and ground state.", "The gap of an oxide of Zn, Cd, In or tetravalent Sn in r²SCAN+rVV10 is often half the real one."], "values": {"electron_mass_mₑ": 0.37, "electron_masses_by_direction_mₑ": {"in the ab plane": 0.3, "along c": 0.75}, "electron_density_of_states_mass_mₑ": 0.39, "effective_density_of_conduction_states_at_300_K_per_cm3": 6e+18, "conduction_bottom_at": "Γ", "distance_to_the_next_conduction_band_eV": 2.03, "hole_mass_mₑ": 3.0, "hole_masses_by_direction_mₑ": {"in the ab plane": 2.0, "along c": "over 50"}, "hole_density_of_states_mass_mₑ": 5.8, "effective_density_of_valence_states_at_300_K_per_cm3": 3.5e+20, "valence_top_at": "Γ", "distance_to_the_next_valence_band_eV": 0.0}, "structure": {"cell": {"a": 3.168, "c": 12.598}, "sites": [["Mg", "2c", 0, 0, 0.3191], ["Cd", "2d", "1/3", "2/3", 0.1125], ["O", "1a", 0, 0, 0], ["O", "2d", "1/3", "2/3", 0.3999], ["O", "2d", "1/3", "2/3", 0.7719], ["H", "2d", "1/3", "2/3", 0.4763]], "relaxed_in": "r²SCAN+rVV10", "starting_structure": "a calculated one, made by putting other elements into a structure from the Materials Project or the Crystallography Open Database and relaxing it with the learned potential PET-OMat"}, "ground_state": {"method": "r²SCAN+rVV10", "program": "dft", "energy_above_hull_meV_per_atom": 32, "magnetic_order": "none"}, "notes_on_the_results": {"notes": ["Holes, whose edge lies at Γ: 1.97 mₑ in the ab plane and 1000 along c, with a harmonic mean of 2.95. Their density-of-states mass, with all bands and valleys, is 5.84 mₑ. Two bands meet at the edge, to within 5 meV."]}, "run_times": {"this_property": ["r²SCAN+rVV10 single point with band energies, 2 runs (11 atoms, 98 k-points): 9 s (bands at 69 k-points) and 10 s (bands at 77 k-points) on 4 vCPUs (Intel Xeon).", "r²SCAN+rVV10 single point with band energies, 3 runs (11 atoms, 98 k-points): from 6 s to 11 s (both of those: bands at 320 k-points) on 16 vCPUs (Intel Xeon), summing to 25 s.", "BoltzTraP2, band interpolation and Boltzmann transport (11 atoms, 3 bands, 312 irreducible k-points): 8 s on 4 vCPUs (AMD EPYC).", "Together these used 8.5 vCPU-minutes."]}}